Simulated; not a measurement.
{"formula": "ZrPtAg", "space_group": "I4mm", "property": "plasma frequency and Fermi velocity", "method": {"name": "r²SCAN", "program": "The DFT code and BoltzTraP2 26.3.1", "known_error": "In our tests on 28 metals, its plasma frequencies missed the measured ones by 13% in the median and were mostly too high, most of all in the magnets Fe and FeSn, at 1.7 and 2.6 times the measured."}, "notes": ["BoltzTraP2 interpolated the bands from 338 irreducible k-points. The sums over the Fermi surface are at 300 K, without spin–orbit coupling. The plasma frequency is Drude's, unscreened. All electrons are taken to have one mean free path λ, which isn't calculated. Correlations that make electrons heavier are left out."], "structure": {"cell": {"a": 3.519, "c": 8.764}, "sites": [["Zr", "2a", 0, 0, 0], ["Pt", "2a", 0, 0, 0.3525], ["Ag", "2a", 0, 0, 0.679]], "relaxed_in": "r²SCAN", "starting_structure": "a calculated one from the Alexandria database"}, "values": {"plasma_frequency_eV": 4.29, "rms_fermi_velocity_1e5_m_per_s": 5.95, "resistivity_times_mean_free_path_1e-16_ohm_m2": 16.5, "lowest_plasma_frequency_eV": 4.14, "highest_plasma_frequency_eV": 4.37, "resistivity_times_mean_free_path_along_best_axis_1e-16_ohm_m2": 16.2, "resistivity_times_mean_free_path_along_worst_axis_1e-16_ohm_m2": 16.9}, "ground_state": {"method": "r²SCAN", "program": "dft", "energy_above_hull_meV_per_atom": 109, "magnetic_order": "none"}, "notes_on_the_results": {"notes": ["The plasma frequency is 4.37 eV in the ab plane and 4.14 along c, with a root mean square of 4.29. On their own k-mesh, these sums have 0.36 states per eV and atom at the Fermi level.", "The resistivity times λ is 16.2 × 10⁻¹⁶ Ω m² in the ab plane and 16.9 along c, with a harmonic mean of 16.5."]}, "run_times": {"this_property": ["r²SCAN single point with band energies, 3 runs (3 atoms, 864 k-points): from 9 s (bands at 153 k-points) to 13 s (bands at 338 k-points) on 4 vCPUs (AMD EPYC), summing to 34 s.", "BoltzTraP2, band interpolation and Boltzmann transport, 2 runs (3 atoms, 1 band): 5 s (153 irreducible k-points) and 5 s (338 irreducible k-points) on 4 vCPUs (Intel Xeon).", "Together these used 2.9 vCPU-minutes."]}}